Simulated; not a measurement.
{"formula": "NaAgPuCl6", "space_group": "P-31c", "property": "Bader charges", "method": {"name": "r²SCAN+U (U = 1 eV on Pu), with Bader's analysis of the density", "program": "our DFT code", "known_error": "In our tests on over 100 crystals, our DFT code's and VASP's mean charges of an element differed by 0.01 e in the median, and by about 0.3 e at most, in perchlorates, where our DFT code's match a calculation with all the electrons."}, "notes": ["A Bader charge is not an oxidation state: in a salt it's usually smaller, and in an alloy it also counts how the atoms share the space.", "Our own script averages the atoms' charges, and gives any maximum of the density on a bond between two like atoms of a non-metal or metalloid to those atoms.", "The values leave out spin–orbit coupling.", "The remaining notes are on the crystal's structure and ground state.", "r²SCAN+U can choose the wrong magnetic order, or give one to a crystal that really has none."], "caution": "The crystal's structure or ground state is in some doubt; see the notes after the results.", "values": {"mean_charges_e": {"Na": 0.88, "Ag": 0.7, "Pu": 2.28, "Cl": -0.64}, "mean_basin_volumes_Å3": {"Na": 9.1, "Ag": 19.9, "Pu": 18.1, "Cl": 31.9}}, "structure": {"cell": {"a": 6.838, "c": 11.864}, "sites": [["Na", "2c", "1/3", "2/3", 0.25], ["Ag", "2b", 0, 0, 0], ["Pu", "2d", "2/3", "1/3", 0.25], ["Cl", "12i", 0.0186, 0.3476, 0.6263]], "relaxed_in": "r²SCAN+U (U = 1 eV on Pu)", "starting_structure": "a calculated one from the Alexandria database"}, "ground_state": {"method": "r²SCAN+U", "program": "our DFT code", "energy_above_hull_meV_per_atom": 7, "magnetic_order": "ferromagnetic", "kind_of_order_is_decided_in_this_method": false}, "notes_on_the_results": {"notes": ["The remaining notes are on the crystal's structure and ground state.", "The ground state's moments on plutonium are the spins alone, without the orbital moments that spin–orbit coupling brings. The real moments on plutonium, and their order, may be quite different, or they may vanish.", "The magnetic order is undecided, since the lowest states are too close to rank with confidence.", "An order of the f orbitals strains the crystal by up to 0.7% and shifts atoms by up to 0.05 Å, which is averaged out in the structure that is given."]}, "run_times": {"this_property": ["Our DFT code, r²SCAN+U single point with Bader charges (18 atoms, 80 k-points, spin-polarised): 63 s on 16 vCPUs (AMD EPYC)."]}}